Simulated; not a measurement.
{"formula": "Tl2ZrSeS2", "space_group": "P2_1/m", "property": "electric field gradients and quadrupole couplings", "method": {"name": "r²SCAN+rVV10", "program": "dft", "known_error": "In our tests on 74 crystals, 83 quadrupole couplings of various elements lay typically 10% from the measured ones, and within 25% four times in five, though small ones can be far off."}, "notes": ["The gradients are for atoms at rest. Vzz is the tensor's principal value of largest size. A coupling is the size of eQVzz/h, for the isotope's tabulated quadrupole moment Q (Stone, IAEA, INDC(NDS)-0833, 2021). A site's number counts its element's sites in the structure's order.", "Spin–orbit coupling is left out, which can move the gradients at and beside Tl. In our tests it moved some heavy elements' by next to nothing, and Bi's in Bi₂Se₃ by over half.", "We haven't compared a gradient at Tl1 and Tl2 with measurement, so the known error doesn't cover it.", "The remaining notes are on the crystal's structure and ground state.", "Without spin–orbit coupling, a narrow gap in r²SCAN+rVV10 of a compound of Sb, Te, Hg or Tl can be too wide as well as too narrow."], "structure": {"cell": {"a": 7.915, "b": 3.795, "c": 10.519, "beta": 97.72}, "sites": [["Tl", "2e", 0.0673, 0.25, 0.1526], ["Tl", "2e", 0.74, 0.25, 0.5029], ["Zr", "2e", 0.4185, 0.25, 0.8396], ["Se", "2e", 0.1259, 0.25, 0.6882], ["S", "2e", 0.4509, 0.25, 0.2786], ["S", "2e", 0.6876, 0.25, 0.0179]], "relaxed_in": "r²SCAN+rVV10", "starting_structure": "a calculated one, made by putting other elements into a structure from the Materials Project or the Crystallography Open Database and relaxing it with the learned potential PET-OMat"}, "values": {"sites": {"Tl1": {"Vzz_1e21_V_per_m2": -11.8, "asymmetry": 0.22}, "Tl2": {"Vzz_1e21_V_per_m2": -10.1, "asymmetry": 0.17}, "Zr": {"Vzz_1e21_V_per_m2": 1.4, "asymmetry": 0.16, "isotope": "91Zr", "quadrupole_coupling_size_MHz": 5.96, "highest_NQR_line_MHz": 1.78}, "Se": {"Vzz_1e21_V_per_m2": 9.42, "asymmetry": 0.31}, "S1": {"Vzz_1e21_V_per_m2": 1.87, "asymmetry": 0.02, "Vzz_axis": "at 86° to its shortest bond (to Zr)", "isotope": "33S", "quadrupole_coupling_size_MHz": 3.13, "highest_NQR_line_MHz": 1.57}, "S2": {"Vzz_1e21_V_per_m2": -0.96, "asymmetry": 0.26, "Vzz_axis": "at 57° to its shortest bond (to Zr)", "isotope": "33S", "quadrupole_coupling_size_MHz": 1.61, "highest_NQR_line_MHz": 0.813}}}, "ground_state": {"method": "r²SCAN+rVV10", "program": "dft", "energy_above_hull_meV_per_atom": 0, "magnetic_order": "none"}, "notes_on_the_results": {"notes": ["By Löwdin's projections, S1's p orbital along the axis of Vzz holds 1.53 electrons, and the two across it 1.57 each on average; S2's p orbital along the axis of Vzz holds 1.59 electrons, and the two across it 1.56 each on average. These counts move charge from anions to cations, so they compare only between sites with like neighbours, and to about 0.03 electron. In our tests an imbalance of under 0.2 electron followed the gradient poorly."]}, "run_times": {"this_property": ["r²SCAN+rVV10 single point with electric field gradients (12 atoms, 120 k-points): 9 s on 16 vCPUs (AMD EPYC).", "r²SCAN+rVV10 single point (12 atoms, 120 k-points): 17 s on 16 vCPUs (Intel Xeon).", "Together these used 6.9 vCPU-minutes."]}}